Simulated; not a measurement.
{"formula": "P4S5", "space_group": "P2_1", "property": "refractive index and optical absorption", "method": {"name": "r²SCAN+rVV10 by independent particles, moved to HSE06's gap, without excitons, local fields, phonons or spin–orbit coupling", "program": "dft", "known_error": "In our tests on three crystals of molecules or rare-gas atoms the refractive index was 6 to 9% too high, partly because their relaxed cells are denser than the measured ones."}, "notes": ["Local fields, which are strong in a molecule or a molecular ion, would lower the index most along its bonds, and can halve the birefringence.", "The onsets rest on HSE06's gap, which is too narrow in such crystals, and leave out excitons, which lower a real edge and so take back much of that error, or reverse it. In our two tests, that gap lay 0.3 and 0.4 eV above the measured edge of absorption.", "Coordinates of k are in the reciprocal axes of the conventional cell.", "The remaining notes are on the crystal's structure and ground state.", "In a crystal of molecules, the gap in r²SCAN+rVV10 was typically 35 to 45% narrower than by G₀W₀ in our tests."], "structure": {"cell": {"a": 6.353, "b": 10.89, "c": 6.65, "beta": 111.35}, "sites": [["P", "2a", 0.0244, 0, 0.4504], ["P", "2a", 0.0423, 0.8927, 0.0006], ["P", "2a", 0.1827, 0.262, 0.9022], ["P", "2a", 0.2563, 0.5184, 0.0784], ["S", "2a", 0.1304, 0.3246, 0.5843], ["S", "2a", 0.2221, 0.6074, 0.7878], ["S", "2a", 0.2561, 0.9684, 0.2877], ["S", "2a", 0.3522, 0.6398, 0.3081], ["S", "2a", 0.4659, 0.3639, 0.127]], "relaxed_in": "r²SCAN+rVV10", "starting_structure": "a calculated one from the Materials Project"}, "values": {"refractive_index_at_long_wavelengths": 2.41, "electronic_permittivity": 5.79, "refractive_index_at_589_nm": 2.54, "refractive_index_at_589_nm_by_polarisation": {"at 17° from a": 2.39, "along b": 2.56, "at 38° from c": 2.67}, "birefringence_at_long_wavelengths": 0.239, "birefringence_at_589_nm": 0.279, "abbe_number": 14, "onset_of_direct_absorption_at_1_per_μm_eV": 3.34, "onset_above_band_gap_eV": 0.15, "onset_of_direct_absorption_at_10_per_μm_eV": 3.78, "direct_absorption_at_589_nm_per_μm": 0, "efficiency_of_an_ideal_solar_cell_0.5_μm_thick_by_direct_absorption_percent": 2.0}, "ground_state": {"method": "r²SCAN+rVV10", "program": "dft", "energy_above_hull_meV_per_atom": 8, "magnetic_order": "none"}, "notes_on_the_results": {"notes": ["Every transition is moved up by 0.67 eV, which makes the least direct gap 3.23 eV, as in HSE06. The band gap in HSE06 is 3.18 eV, and without phonons nothing is absorbed between the two.", "The transition across r²SCAN+rVV10's least direct gap, at a point near k = (0.14, 0.05, 0.01), is weak: its Kane energy 2|p|²/m is 0.04 eV, as a mean over polarisations. The first transition at that point whose mean Kane energy is 1 eV or more lies 1.10 eV higher.", "The polarisations' onsets lie close together: their spread, from where one reaches 1 per μm to where all do, is 0.08 eV.", "Up to 10 eV, the mean ε₂, smoothed by 0.1 eV, has peaks of 8.3 at 5.2 eV and 7.7 at 8.9 eV.", "Sunlight (AM1.5G) offers 1.1 mA/cm² above the band gap of 3.18 eV, of which a film 500 nm thick on a mirror, with no reflection at its front, absorbs 0.8 by direct transitions. With only the radiative loss of a perfect absorber with that gap, a film's efficiency would be 2.0%."]}, "run_times": {"this_property": ["HSE06 single point with band energies (18 atoms, 24 k-points, bands at 7 k-points): 50 s on 16 vCPUs (AMD EPYC).", "r²SCAN+rVV10 single point with independent-particle optics (18 atoms, 48 k-points, 129 bands, k·p interpolation between the k-points): 28 s on 16 vCPUs (AMD EPYC).", "r²SCAN+rVV10 single point with independent-particle optics (18 atoms, 48 k-points, 1 k-point for the optics, 36 empty bands): 23 s on 16 vCPUs (AMD EPYC).", "Together these used 27 vCPU-minutes."]}}